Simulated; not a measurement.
{"formula": "Lu2O3", "space_group": "Ia-3", "property": "point defect", "of": {"defect": "F on O's site"}, "method": {"name": "HSE06 supercell at one k-point, with the atoms relaxed from where r²SCAN left them after a search in PBEsol, and corrected for its size", "program": "VASP 6.6.1, with our DFT code for the band gap and the permittivities, and pydefect 0.10.1 for the correction", "known_error": "Twenty donors' levels were 0.13 eV from measured ones on average, but the eight deeper than 0.1 eV were 0.3 off and the worst 1.2; those tests had no relaxation in the hybrid."}, "notes": ["Only the nearest neighbours are listed, so longer bonds may be left out.", "The remaining notes are on the crystal's structure and ground state.", "The gap in r²SCAN is typically 20 to 30% too narrow, by our tests."], "caution": "Some of these results are doubtful; see the notes after them.", "structure": {"cell": {"a": 10.359}, "sites": [["Lu", "8a", 0, 0, 0], ["Lu", "24d", 0.2831, 0, 0.25], ["O", "48e", 0.0975, 0.1417, 0.6299]], "relaxed_in": "r²SCAN", "starting_structure": "a calculated one from the Materials Project"}, "values": {"host_band_gap_eV": 5.36, "stable_charges": [1, 0], "further_charges_may_be_stable": true, "transition_levels": [{"charges": "+1/0", "above_valence_band_eV": null, "below_conduction_band_eV": null}]}, "ground_state": {"method": "r²SCAN", "program": "our DFT code", "energy_above_hull_meV_per_atom": 0, "magnetic_order": "none"}, "notes_on_the_results": {"notes": ["Charges from +1 to −1 were calculated, in a supercell of 80 atoms whose images lie 10.4 Å apart. There, at one mean-value k-point, away from Γ, VASP relaxed 16 defect structures with PBEsol, and then, with r²SCAN, the best at each charge that the defect held. A relaxation stops, often at its first step in the second functional, once it is predicted to gain under 4 meV more in the first or 8 meV in the second, and that gain is counted. One that runs out of steps may have up to 50 meV left. The size correction (after Kumagai and Oba) uses a static permittivity of 12.6.", "VASP then relaxed the perfect cell and four of the defect's structures in HSE06, on the same lattice. The perfect cell's atoms hardly moved. The valence-band top is the perfect cell's highest level, moved by r²SCAN's step from its k-point to the true top, and the gap of 5.4 eV is HSE06's by our DFT code.", "With r²SCAN, VASP also ran the states that are stable or nearly so in a larger supercell, of 160 atoms whose images lie 14.6 Å apart, but not every run there finished and came to rest. So they all keep the first cell's energies.", "As the Fermi level rises through the gap, the defect's charge goes from +1 to 0. (+1/0) isn't settled: at a charge of 0, the study in r²SCAN, with self-interaction taken out, traps its electron, and the hybrid binds it less than that study does, and by under 0.6 eV if at all, starting from a structure from that study. Whatever that state's energy, the charges +1 and −1 cross 5.32 eV above the valence-band top and 0.03 eV below the conduction-band bottom, so the donor level is at least that deep. It isn't known whether the defect can turn negative.", "Counting from the valence-band top, the study from r²SCAN's energies, in the same gap, has (+1/0) at 4.84 eV. That study's energy at a charge of 0 isn't plain r²SCAN's, whose self-interaction tends to spread a carrier. The trapped electron's energy is taken from its orbital, as calculated in the same structure without that carrier. Not all of that study's levels are settled.", "At a charge of +1, it has 4 Lu at 2.28 to 2.44 Å, where O had 4 Lu at 2.19 to 2.29 Å.", "At a charge of −1 it can rearrange, but the best such structure that was found misses being stable by 0.20 eV where it comes nearest: it has 3 Lu at 2.13 to 2.32 Å, where O had 4 Lu at 2.19 to 2.29 Å (of which 1 Lu is now 3.16 Å away), and lies 0.9 Å off the site.", "The defect's own relaxation in HSE06 gained 0.00 eV at +1 and 0.02 eV at −1. With self-interaction taken out, the study in r²SCAN traps an electron 0.51 eV from the conduction-band bottom, at a charge of 0. Methods can differ by half an eV or more on such a carrier, even on one structure.", "These further numbers aren't settled. A state at a charge of 0 isn't counted, since a carrier is bound less than in r²SCAN with its self-interaction taken out. If it is counted, then by HSE06's own states, at +1, 0 and −1, (+1/0) lies 0.27 eV below the conduction-band bottom.", "No starting structure put a second electron into the first one's distortion, so a state with two may lie lower than any here, which would deepen its level or add one.", "HSE06 often makes so wide a gap too narrow, by a few tenths of an eV or, in the widest, by over 2 eV, so levels may lie further from one edge or both than is given, and one just inside the true gap may be missed.", "The remaining notes are on the crystal's structure and ground state.", "Only estimates put some other structures of this formula higher, so one may still be lower. They rest partly on a stored DFT result in our DFT code's r²SCAN+rVV10, shifted by a fit to the scale of our DFT code's r²SCAN, and partly on a structure that a learned potential relaxed, and DFT didn't."]}, "run_times": {"this_property": ["Our DFT code, r²SCAN single point (40 atoms, 3×3×3 k-mesh): 17 s on 4 vCPUs (AMD EPYC).", "Our DFT code, HSE06 single point with band energies (40 atoms, 3×3×3 k-mesh, bands at 3 k-points): 3.6 min on 32 vCPUs (AMD EPYC).", "Our DFT code, r²SCAN single point with band energies (40 atoms, 32 k-points, bands at 4 k-points): 18 s on 4 vCPUs (AMD EPYC).", "Our DFT code, r²SCAN DFPT Γ-point phonons, permittivity and Born charges with their ground state (40 atoms, 3×3×3 k-mesh, further k-points of its own for the field's response): 3.4 min on 16 vCPUs (AMD EPYC).", "pydefect, finite-size charge corrections, 26 runs: 2 to 5 s each on 4 vCPUs, summing to 68 s.", "Its runs, timed or not, include those on the perfect crystal, and the semilocal search for the defect's structures."]}}